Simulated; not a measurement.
{"formula": "Ba4SbTeI2", "space_group": "P2/m", "property": "relaxed structure and formation energy", "method": {"name": "r²SCAN+rVV10", "program": "dft"}, "notes": ["A learned potential took the relaxation's first steps, and DFT finished it. No distortion of lower symmetry was looked for, except any that an order of spins or orbitals brings, so the crystal may be unstable against one.", "The values with spin–orbit coupling rest on a further run, with no atom moved. All the others leave it out.", "The hull is built from a list of measured and predicted phases of these elements, in the same method. Most of those were relaxed by a learned potential and then loosely by DFT, which in a few left the potential's cell as it was.", "The states at the Fermi level are averaged over about 0.1 eV.", "A label such as Ba1 counts that element's sites, in the structure's order.", "Our list of phases has no other structure of this formula, so none was compared."], "values": {"formation_energy_eV_per_atom": -1.786, "energy_above_hull_meV_per_atom": 0, "cohesive_energy_eV_per_atom": 3.92, "band_gap_eV": 0.0, "states_at_fermi_level_per_eV_per_atom": 0.31, "unenhanced_sommerfeld_coefficient_mJ_per_K2_per_mol_of_atoms": 0.74, "density_g_per_cm3": 5.02, "volume_Å3_per_atom": 43.49, "magnetic_order": "none", "formation_energy_with_spin_orbit_eV_per_atom": -1.778, "band_gap_with_spin_orbit_eV": 0.0, "states_at_fermi_level_with_spin_orbit_per_eV_per_atom": 0.31, "dimensions_of_bonding": 3, "is_polar": false, "nearest_neighbours_Å": {"Ba–Sb": 3.38, "Ba–Te": 3.45, "Ba–I": 3.59}, "neighbours": {"Ba1": "1 Sb at 3.38 Å, 2 Te at 3.45 Å and 3 I (2 at 3.59 and 1 at 3.65 Å)", "Ba2": "2 Sb at 3.40 Å, 1 Te at 3.45 Å and 3 I (1 at 3.59 and 2 at 3.64 Å)", "Sb": "6 Ba (2 at 3.38 and 4 at 3.40 Å) [octahedron, angles 85 to 95°]", "Te": "6 Ba at 3.45 Å", "I1": "6 Ba at 3.59 Å", "I2": "6 Ba (4 at 3.64 and 2 at 3.65 Å)"}, "lowest_mixture_of_other_formulas": [{"formula": "Ba6SbTe2I3", "space_group": "C2/m", "share_of_atoms": 0.6, "formation_energy_eV_per_atom": -1.82, "structure_is_from": "Alexandria"}, {"formula": "Ba8Sb3TeI4", "space_group": "R-3m", "share_of_atoms": 0.4, "formation_energy_eV_per_atom": -1.732, "structure_is_from": "Alexandria"}], "energy_above_that_mixture_meV_per_atom": -1}, "structure": {"cell": {"a": 8.645, "b": 4.999, "c": 8.554, "beta": 109.76}, "sites": [["Ba", "2m", 0.2513, 0, 0.7705], ["Ba", "2n", 0.2375, 0.5, 0.2271], ["Sb", "1a", 0, 0, 0], ["Te", "1e", 0.5, 0.5, 0], ["I", "1f", 0, 0.5, 0.5], ["I", "1g", 0.5, 0, 0.5]], "relaxed_in": "r²SCAN+rVV10", "before_relaxation": {"source": "a calculated one from the Alexandria database", "space_group": "P2/m", "cell": {"a": 8.722, "b": 5.043, "c": 8.726, "beta": 109.48}, "sites": [["Ba", "2m", 0.2523, 0, 0.7742], ["Ba", "2n", 0.236, 0.5, 0.224], ["Sb", "1a", 0, 0, 0], ["Te", "1e", 0.5, 0.5, 0], ["I", "1f", 0, 0.5, 0.5], ["I", "1g", 0.5, 0, 0.5]]}}, "notes_on_the_results": {"notes": ["Through its 2 Te and 3 I, Ba1 shares edges with 8 Ba, and corners with 9 Ba (Ba–Te/I–Ba 85 to 180°). Through its 1 Te and 3 I, Ba2 shares edges with 5 Ba, and corners with 10 Ba (Ba–Te/I–Ba 85 to 180°). That count leaves out Sb.", "The formation energy is relative to bcc Ba, rhombohedral Sb, trigonal Te and solid I₂.", "The relaxed crystal is itself among the listed phases, one from Alexandria.", "No moments survive from a start with parallel spins. The first, coarse run had moments, which died in the relaxation."], "on_the_method": {"known_error": "On compounds with a large volume per atom in our tests, it missed measured formation enthalpies by 0.06 eV per atom and volumes by 1.7% on average. Its competing phases and elements may have used any of our builds. Put on one zero, their energies agreed within 0.13 meV per atom in nine of ten, but about one magnetic run in fifty ended in another state."}}, "run_times": {"relaxation_and_ground_state": ["The learned potential PET-MAD, first guess at the structure, which DFT may not use (8 atoms): 13 s on 4 vCPUs (Intel Xeon).", "r²SCAN+rVV10 single point, 2 runs (8 atoms): 14 s (96 k-points, light settings) and 20 s (32 k-points, spin-polarised) on 4 vCPUs (Intel Xeon).", "r²SCAN+rVV10 single point (8 atoms, 96 k-points, spin-polarised, light settings): 7 s on 16 vCPUs (Intel Xeon).", "r²SCAN+rVV10 relaxation, 3 runs (8 atoms): from 16 s (250 k-points, 4 steps) to 49 s (120 k-points, spin-polarised, 6 steps) on 16 vCPUs (Intel Xeon), summing to 1.7 min.", "r²SCAN+rVV10 single point with band energies (8 atoms, 120 k-points, bands at 200 k-points): 16 s on 16 vCPUs (Intel Xeon).", "r²SCAN+rVV10 single point with density of states (8 atoms, 54 k-points, 432-point k-mesh for the density of states): 19 s on 16 vCPUs (Intel Xeon).", "r²SCAN+rVV10+SOC single point with density of states (8 atoms, 54 k-points, 432-point k-mesh for the density of states): 54 s on 16 vCPUs (Intel Xeon).", "Together these used 56 vCPU-minutes."]}}